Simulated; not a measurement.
{"material": "Im-3m Ta(100) on R32 Ni₃Se₂(10-11)", "family": "joints between two conductors", "design": {"substrate": "Ni3Se2", "film": "Ta", "fit": 1}, "method": "One abrupt interface between two stoichiometric slabs in vacuum, at 0 K, with the film strained to the substrate. Indices are on the axes of each space group's standard setting. Each crystal was relaxed beforehand in r²SCAN+rVV10 in VASP. The learned potential PET-MAD ranked its faces and endings, and with D3 chose the arrangement, and but for magnetic metals and some other magnets set the film's thinning and inner displacements and each slab's far face, which DFT holds as they are. r²SCAN+rVV10 in our DFT code (PAW, 480 eV, dipole correction) relaxed up to 6 Å on each side of the interface, and the same atoms of each slab alone, for up to three pairs of endings. The values are those of the pair with the highest work of separation less the cost of its two cuts, which is the potential's less what the bare slabs gain in DFT.", "check_against_measurements": {"summary": "The works were compared with published values for 30 pairs. The 6 pairs of solid elements, whose values rest on estimated surface energies, were 0.27 J/m² off (root mean square), but the 24 of a metal on a carbide, nitride or boride, mostly measured as liquid drops and then raised by 28% (the median by which the solid metals' calculated surface energies exceed their liquids' measured surface tensions), were 1.3 J/m² too high on average, and their differences hardly beat predicting none (1.15 against 1.26 J/m²). The work functions of 41 faces, nearly all of elements, were 0.31 eV off, and 0.11 eV too low on average. Works between other compounds, and the distance, are unchecked. About a fifth of the library was added after this comparison: most of its magnets, ordered alloys and semimetals, every crystal of over 24 atoms, and those with Pr, Nd or a noble gas.", "properties": {"work of separation": {"bar": "missed, with an error in a change of 1.18 J/m², against a bar of 0.45 and 1.44 for predicting no change", "least_change_taken_as_resolved": "1.45 J/m²"}, "contact potential": {"bar": "missed, with an error in a change of 0.41 eV, against a bar of 0.30 and 0.82 for predicting no change", "least_change_taken_as_resolved": "0.45 eV"}}}, "warnings": ["Nothing tests how far the two crystals would react in time, or whether this interface could be grown. Other faces, endings or oxygen contents can give very different values."], "caution": "Some of these results are doubtful; see the notes after them.", "substrate": {"formula": "Ni3Se2", "space_group": "R32", "lattice_lengths_A": [5.96, 5.96, 7.173], "face": "(10-11)", "cells_in_the_ending": 1, "outer_planes_before_relaxing": "NiSe, Ni at 1.1 Å, NiSe at 2.1 Å", "on_the_relaxed_bare_face": "each element's outermost atom lies at a depth of 0.0 Å for Se and 0.3 Å for Ni", "bare_work_function_eV": 4.64}, "film": {"formula": "Ta", "space_group": "Im-3m", "lattice_lengths_A": [3.294, 3.294, 3.294], "face": "(100)", "cells_in_the_ending": 1, "outer_planes_before_relaxing": "Ta, Ta at 1.6 Å", "note": "The lattice lengths are the unstrained crystal's, and the bare levels the strained film's.", "bare_work_function_eV": 3.89}, "fit": "8 cells of Ta(100) on 5 of Ni₃Se₂(10-11), with [011] along [11-2-3], in 87.8 Å² and 131 atoms; the film is strained by +1.1% and +0.0% in the plane and −0.7% along its normal", "values": {"work_of_separation_J_per_m2": 3.7, "shortest_distance_across_A": 2.47, "contact_potential_eV": -0.75}, "standard_errors": {}, "definitions": {"work_of_separation_J_per_m2": "The energy to part the interface into two relaxed slabs, with the film still strained.", "shortest_distance_across_A": "The shortest distance between an atom of the substrate and one of the film.", "contact_potential_eV": "The film's work function less the substrate's, on the bare faces that join."}, "search": ["the learned potential PET-MAD, with D3's dispersion, relaxed 32 placings, and has a work of separation of 3.98 J/m² for this one", "Ni₃Se₂ ends, before relaxing and in one cell of its face, in NiSe, Ni at 1.1 Å, NiSe at 2.1 Å"], "other_endings": [], "bonding": "shortest distance across 2.47 Å (Ta–Ni, the film's atom first); contacts within 1.17 times their covalent radii and 0.7 Å of both atoms' shortest: Ta–Ni 39.9 per nm² at 2.47–3.24 Å, Ta–Se 16.0 per nm² at 2.57–3.10 Å", "structure": {"cell_A": [[4.093, 8.379, 0.0], [-8.428, 4.19, 0.0], [0.0, 0.0, 35.84]], "symbols": "Se Ni Ni Ni Se Se Ni Ni Ni Se Se Ni Ni Ni Se Se Ni Ni Ni Se Se Ni Ni Ni Se Se Ni Ni Ni Se Se Ni Ni Ni Se Se Ni Ni Ni Se Se Ni Ni Ni Se Se Ni Ni Ni Se Se Ni Ni Ni Se Se Ni Ni Ni Se Se Ni Ni Ni Se Se Ni Ni Ni Se Se Ni Ni Ni Se Ta Ta Ta Ta Ta Ta Ta Ta Ta Ta Ta Ta Ta Ta Ta Ta Ta Ta Ta Ta Ta Ta Ta Ta Ta Ta Ta Ta Ta Ta Ta Ta Ta Ta Ta Ta Ta Ta Ta Ta Ta Ta Ta Ta Ta Ta Ta Ta Ta Ta Ta Ta Ta Ta Ta Ta", "substrate_atoms": 75, "positions_from_the_learned_potential_A": [[-3.29, 5.05, 6.89], [-0.04, 7.13, 7.2], [-1.19, 5.08, 8.04], [-3.31, 8.35, 9.13], [-1.25, 7.19, 9.15], [-3.22, 5.23, 11.18], [-0.14, 7.29, 11.21], [-1.15, 5.18, 12.25], [-3.25, 8.29, 13.26], [-1.14, 7.26, 13.37], [-3.01, 5.11, 15.35], [0.01, 7.29, 15.5], [-0.96, 5.33, 16.71], [-4.42, 2.23, 18.22], [-2.44, 6.39, 18.22], [-3.33, 9.24, 6.89], [-4.18, 2.94, 7.2], [-1.23, 9.27, 8.04], [-7.45, 4.16, 9.13], [-5.4, 3.0, 9.15], [-3.27, 9.42, 11.18], [-4.28, 3.1, 11.21], [-1.19, 9.37, 12.25], [-7.46, 4.16, 13.27], [-5.37, 3.08, 13.33], [-3.17, 9.14, 15.44], [-4.28, 3.17, 15.47], [-1.16, 9.15, 16.61], [-3.29, 9.67, 18.08], [-6.14, 3.27, 16.85], [-7.48, 5.05, 6.89], [-4.23, 7.13, 7.2], [-5.38, 5.08, 8.04], [0.93, 4.16, 9.13], [-5.44, 7.19, 9.15], [-7.41, 5.23, 11.18], [-4.33, 7.29, 11.21], [-5.34, 5.18, 12.25], [0.93, 4.15, 13.28], [-5.41, 7.25, 13.29], [-7.76, 5.36, 15.18], [-4.21, 7.09, 15.25], [-5.63, 5.04, 18.28], [-8.25, 4.15, 18.2], [-5.75, 6.88, 16.92], [0.9, 5.05, 6.89], [-4.28, 11.32, 7.2], [-5.42, 9.27, 8.04], [0.88, 8.35, 9.13], [2.93, 7.19, 9.15], [0.97, 5.23, 11.18], [-4.38, 11.48, 11.21], [-5.38, 9.37, 12.25], [0.93, 8.37, 13.33], [3.0, 7.23, 13.36], [0.99, 5.18, 15.39], [-4.12, 11.39, 15.4], [-5.2, 9.24, 16.54], [1.49, 4.38, 18.05], [2.58, 7.33, 16.96], [0.86, 9.24, 6.89], [0.01, 2.94, 7.2], [-1.14, 0.89, 8.04], [-3.26, 4.16, 9.13], [-1.21, 3.0, 9.15], [0.92, 9.42, 11.18], [-0.09, 3.1, 11.21], [-1.1, 0.99, 12.25], [-3.25, 4.15, 13.28], [-1.2, 3.08, 13.27], [0.84, 9.5, 15.42], [-0.26, 3.24, 15.36], [-1.2, 1.26, 16.57], [0.48, 7.34, 17.98], [-1.28, 3.17, 17.98], [-1.36, 8.42, 28.95], [0.75, 7.37, 27.53], [-1.35, 8.42, 25.86], [0.75, 7.37, 24.2], [-1.35, 8.41, 22.6], [0.77, 7.4, 20.93], [-1.34, 8.49, 19.27], [-3.41, 4.23, 28.95], [-1.3, 3.18, 27.53], [-3.4, 4.23, 25.86], [-1.29, 3.18, 24.2], [-3.38, 4.24, 22.59], [-1.31, 3.15, 20.93], [-3.4, 4.23, 19.34], [-0.27, 5.28, 28.95], [1.83, 4.23, 27.53], [-0.27, 5.28, 25.86], [1.84, 4.23, 24.2], [-0.27, 5.28, 22.57], [1.81, 4.21, 20.94], [-0.31, 5.35, 19.38], [2.86, 6.32, 28.95], [-3.46, 9.47, 27.53], [2.86, 6.32, 25.86], [-3.46, 9.47, 24.2], [2.85, 6.32, 22.59], [-3.47, 9.43, 20.99], [2.85, 6.26, 19.27], [1.77, 9.47, 28.95], [3.88, 8.42, 27.53], [1.78, 9.47, 25.86], [3.88, 8.42, 24.2], [1.8, 9.45, 22.59], [3.84, 8.42, 20.94], [1.77, 9.39, 19.16], [0.81, 2.13, 28.95], [-5.51, 5.28, 27.53], [0.81, 2.13, 25.86], [-5.51, 5.28, 24.2], [0.8, 2.14, 22.57], [-5.47, 5.35, 20.99], [0.8, 2.14, 19.27], [-4.49, 7.37, 28.95], [-2.38, 6.32, 27.53], [-4.48, 7.37, 25.86], [-2.38, 6.32, 24.2], [-4.49, 7.39, 22.6], [-2.42, 6.35, 20.98], [-4.58, 7.51, 19.15], [-2.44, 11.56, 28.95], [-0.33, 10.51, 27.53], [-2.44, 11.56, 25.86], [-0.33, 10.51, 24.2], [-2.44, 11.56, 22.6], [-0.24, 10.49, 21.01], [-2.36, 11.49, 19.55]], "relaxed_positions_A": [[-3.29, 5.05, 6.89], [-0.04, 7.13, 7.2], [-1.19, 5.08, 8.04], [-3.31, 8.35, 9.13], [-1.25, 7.19, 9.15], [-3.22, 5.23, 11.18], [-0.14, 7.29, 11.21], [-1.15, 5.18, 12.25], [-3.25, 8.3, 13.25], [-1.13, 7.27, 13.36], [-2.98, 5.16, 15.36], [0.1, 7.27, 15.47], [-0.89, 5.35, 16.75], [-4.53, 2.17, 18.18], [-2.46, 6.37, 18.24], [-3.33, 9.24, 6.89], [-4.18, 2.94, 7.2], [-1.23, 9.27, 8.04], [-7.45, 4.16, 9.13], [-5.4, 3.0, 9.15], [-3.27, 9.42, 11.18], [-4.28, 3.1, 11.21], [-1.19, 9.37, 12.25], [-7.46, 4.17, 13.27], [-5.38, 3.09, 13.34], [-3.11, 9.17, 15.45], [-4.26, 3.26, 15.45], [-1.14, 8.87, 16.71], [-3.18, 9.71, 18.07], [-6.11, 3.41, 16.86], [-7.48, 5.05, 6.89], [-4.23, 7.13, 7.2], [-5.38, 5.08, 8.04], [0.93, 4.16, 9.13], [-5.44, 7.19, 9.15], [-7.41, 5.23, 11.18], [-4.33, 7.29, 11.21], [-5.34, 5.18, 12.25], [0.92, 4.15, 13.28], [-5.41, 7.26, 13.29], [-7.75, 5.37, 15.2], [-4.16, 7.15, 15.23], [-5.69, 5.15, 18.33], [-8.31, 4.26, 18.25], [-5.65, 6.97, 16.93], [0.9, 5.05, 6.89], [-4.28, 11.32, 7.2], [-5.42, 9.27, 8.04], [0.88, 8.35, 9.13], [2.93, 7.19, 9.15], [0.97, 5.23, 11.18], [-4.38, 11.48, 11.21], [-5.38, 9.37, 12.25], [0.94, 8.38, 13.33], [3.01, 7.24, 13.35], [1.03, 5.17, 15.38], [-4.1, 11.41, 15.4], [-5.15, 9.31, 16.59], [1.53, 4.39, 18.1], [2.58, 7.38, 16.97], [0.86, 9.24, 6.89], [0.01, 2.94, 7.2], [-1.14, 0.89, 8.04], [-3.26, 4.16, 9.13], [-1.21, 3.0, 9.15], [0.92, 9.42, 11.18], [-0.09, 3.1, 11.21], [-1.1, 0.99, 12.25], [-3.25, 4.17, 13.28], [-1.21, 3.08, 13.27], [0.77, 9.53, 15.43], [-0.24, 3.25, 15.38], [-1.22, 1.29, 16.56], [0.48, 7.32, 17.99], [-1.28, 3.17, 18.05], [-1.39, 8.43, 29.02], [0.72, 7.39, 27.59], [-1.39, 8.43, 25.93], [0.72, 7.39, 24.27], [-1.37, 8.42, 22.65], [0.76, 7.39, 20.98], [-1.36, 8.47, 19.33], [-3.44, 4.24, 29.02], [-1.33, 3.2, 27.59], [-3.43, 4.24, 25.93], [-1.32, 3.2, 24.27], [-3.41, 4.24, 22.65], [-1.34, 3.16, 20.98], [-3.47, 4.2, 19.35], [-0.31, 5.29, 29.02], [1.8, 4.24, 27.59], [-0.3, 5.29, 25.93], [1.81, 4.24, 24.27], [-0.31, 5.29, 22.63], [1.8, 4.26, 21.01], [-0.32, 5.35, 19.42], [2.82, 6.34, 29.02], [-3.5, 9.48, 27.59], [2.83, 6.34, 25.93], [-3.49, 9.48, 24.27], [2.83, 6.33, 22.66], [-3.48, 9.48, 21.04], [2.85, 6.29, 19.28], [1.74, 9.48, 29.02], [3.85, 8.43, 27.59], [1.74, 9.48, 25.93], [3.85, 8.43, 24.27], [1.75, 9.46, 22.64], [3.84, 8.43, 21.02], [1.73, 9.38, 19.17], [0.78, 2.15, 29.02], [-5.54, 5.29, 27.59], [0.78, 2.15, 25.93], [-5.54, 5.29, 24.27], [0.77, 2.16, 22.64], [-5.52, 5.34, 21.06], [0.81, 2.19, 19.41], [-4.52, 7.39, 29.02], [-2.41, 6.34, 27.59], [-4.52, 7.38, 25.93], [-2.41, 6.34, 24.27], [-4.51, 7.4, 22.66], [-2.43, 6.36, 21.03], [-4.59, 7.53, 19.24], [-2.47, 11.58, 29.02], [-0.37, 10.53, 27.59], [-2.47, 11.57, 25.93], [-0.36, 10.53, 24.27], [-2.46, 11.58, 22.65], [-0.3, 10.5, 21.04], [-2.4, 11.54, 19.57]], "largest_force_eV_per_A": 0.022}, "notes_on_the_results": {"warnings": ["The joined cell has rearranged, moving an atom of Ni in Ni₃Se₂ by 2.5 Å, and another search could end elsewhere.", "The crystals have begun to react or mix, and the values include that. These atoms have lost at least half of their shortest bonds to their own crystal, and are bonded to the other: 1 Se of Ni₃Se₂ (from Ni to Ta) and 1 Ni of Ni₃Se₂ (from Ni to Ta)."]}, "run_times": ["structure search with the learned potential PET-MAD and D3 (131 atoms): 279 s on 16 vCPUs (Intel Xeon).", "r²SCAN+rVV10 relaxation of a slab in our DFT code, 3 runs (56 to 131 atoms): 36 to 467 s each on 16 vCPUs (AMD EPYC).", "r²SCAN+rVV10 single point of a slab in our DFT code, 3 runs (56 to 131 atoms): 88 to 410 s each on 16 vCPUs (AMD EPYC)."]}